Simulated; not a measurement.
{"material": "amorphous Ge₁₀Se₈₀Te₁₀", "nominal_atomic_percent": {"Ge": 10.0, "Se": 80.0, "Te": 10.0}, "how_its_cells_were_made": "A learned potential (a NEP) cooled 6 melts of about 100 atoms (starting temperature 1200 K) at 0.7 K/ps, under 0.3 GPa, and another, PET-MAD, annealed them. VASP, in r²SCAN+rVV10 without spin, then relaxed each glass's atoms and volume at 0 K. The melts were cooled under a load, which was chosen to bring six trial glasses near their measured densities. So fast a quench leaves more disorder than a real glass has, and the composition may really crystallise or unmix.", "cell": "Number 1 of 6. One cell's values scatter about the glass's.", "atoms_in_the_cell": {"Ge": 10, "Se": 80, "Te": 10}, "structure": {"method": "A learned potential's quench, last relaxed in r²SCAN+rVV10 by our DFT code.", "cubic_cell_side_angstrom": 14.766, "positions_angstrom": {"Ge": [[9.34, 4.52, 10.8], [9.25, 4.63, 2.78], [3.06, 0.61, 7.91], [5.74, 10.42, 0.03], [10.15, 7.95, 10.31], [1.16, 5.97, 14.45], [3.07, 0.5, 4.04], [14.21, 13.24, 14.43], [10.1, 5.09, 14.24], [11.95, 13.82, 12.08]], "Se": [[13.65, 1.86, 10.69], [9.98, 9.86, 11.69], [4.45, 0.48, 12.34], [9.4, 12.05, 5.62], [11.4, 11.51, 2.9], [12.23, 14.25, 6.99], [8.0, 13.26, 6.96], [14.72, 9.3, 10.42], [3.76, 5.09, 7.87], [2.4, 2.29, 9.51], [7.95, 6.34, 1.55], [7.58, 2.89, 2.86], [8.28, 6.62, 10.95], [5.45, 14.64, 3.56], [12.88, 11.86, 13.05], [4.18, 4.75, 5.54], [10.61, 7.37, 14.03], [6.87, 7.99, 4.85], [1.14, 6.77, 12.29], [14.38, 9.37, 3.44], [9.8, 5.55, 4.92], [3.7, 8.3, 2.09], [3.32, 2.71, 2.56], [5.43, 0.44, 8.27], [3.88, 9.48, 11.01], [12.8, 14.72, 0.85], [1.44, 3.83, 3.42], [11.91, 4.57, 5.24], [14.07, 6.8, 0.95], [5.83, 3.51, 10.13], [1.02, 0.59, 2.69], [2.43, 5.77, 4.35], [3.61, 13.35, 0.81], [0.13, 2.57, 8.86], [10.6, 11.09, 0.7], [13.47, 6.24, 4.6], [11.13, 4.16, 1.45], [9.81, 13.48, 11.17], [0.43, 3.69, 14.67], [4.0, 7.93, 12.96], [6.54, 12.15, 13.31], [3.3, 8.8, 5.63], [8.61, 1.34, 1.44], [10.16, 1.23, 4.64], [6.23, 8.38, 13.68], [7.73, 2.88, 11.38], [7.07, 10.78, 1.98], [7.7, 4.89, 14.43], [9.22, 14.5, 3.09], [11.89, 0.9, 13.61], [9.54, 2.46, 7.77], [14.51, 6.9, 6.56], [12.19, 6.8, 10.31], [8.92, 9.55, 1.17], [7.48, 3.45, 6.97], [11.7, 12.06, 6.43], [3.06, 12.92, 4.83], [10.56, 4.31, 8.73], [6.32, 1.58, 6.35], [2.05, 13.26, 8.32], [2.38, 1.77, 6.0], [3.54, 8.81, 7.99], [5.01, 6.99, 8.37], [0.92, 14.2, 12.84], [4.79, 5.13, 11.49], [3.48, 10.27, 0.83], [12.03, 9.4, 3.67], [5.22, 9.74, 4.7], [0.62, 12.05, 1.33], [0.06, 10.23, 8.17], [10.92, 3.82, 12.44], [12.42, 0.69, 4.97], [13.27, 8.91, 7.13], [14.5, 13.42, 3.06], [13.5, 14.26, 10.3], [14.55, 9.12, 1.13], [3.96, 3.81, 13.25], [5.56, 14.64, 1.21], [1.13, 12.96, 6.15], [9.97, 8.72, 8.05]], "Te": [[4.58, 12.78, 11.84], [12.96, 7.04, 12.89], [2.66, 0.65, 14.3], [10.67, 11.52, 9.82], [6.11, 5.93, 3.66], [3.63, 6.19, 0.62], [6.99, 11.76, 8.89], [1.56, 3.05, 12.49], [1.71, 10.74, 11.48], [7.47, 9.33, 7.9]]}}, "density": {"method": "The volume that VASP's r²SCAN+rVV10 gave after the learned potential's quench.", "known_error": "It was about 4% under the measured density in 32 chalcogenide glasses and films.", "g_per_cm3": 4.29}, "thermal_conductivity": {"method": "Calculated by the harmonic theory of Allen and Feldman, in r²SCAN+rVV10 without spin, by our plane-wave PAW DFT code. That relaxed the cell's atoms again at its volume, to 0.003 eV/Å, and found its force constants by perturbation theory, at 300 eV and Γ. They were interpolated to 4×4×4 wavevectors, with the long-ranged forces of the Born charges. A mode's diffusivity sums its couplings to the others by the heat flux, and we gave that sum's delta function a Gaussian's standard deviation of 0.35 meV, which is four spacings of the lower half of the modes. The modes have Bose–Einstein statistics, and the structure is frozen at every temperature. Anharmonicity, the long free paths of sound waves, any electrons' heat and a film's interfaces are left out.", "known_error": "It usually reads low, and it failed its check on changes. For about 35 chalcogenide glasses and films at room temperature, it gave a median of about 0.75 of the measured value, and 0.6 to 1.15 for eight in ten. Most bulk selenides read about 0.7, as did Ge₂Sb₂Te₅, the best-measured film, while one laboratory's films and two Te-rich glasses mostly read high. It followed the changes among bulk Ge–Ga–Se glasses, but among like tellurides it did worse than assuming none. Other temperatures are unchecked, and many such glasses soften or crystallise below 600 K.", "cautions": ["Some of these results are doubtful; see the notes after them."], "at_300_k_w_per_m_k": 0.127, "along_x_y_and_z_at_300_k_w_per_m_k": [0.121, 0.121, 0.138], "by_temperature_w_per_m_k": {"100 K": 0.118, "150 K": 0.123, "200 K": 0.125, "250 K": 0.126, "300 K": 0.127, "400 K": 0.127, "500 K": 0.128, "600 K": 0.128}, "notes_on_the_results": {"cautions": ["In this cell, some interpolated modes away from Γ are imaginary, and are left out."]}}, "dielectric_response": {"method": "Perturbation theory in r²SCAN+rVV10 by our DFT code, on one shifted k-point, with the ions' part from the harmonic modes at Γ. One soft mode can dominate that part in a cell.", "known_error": "These weren't checked against measurements, and defect levels in a quenched cell's gap can inflate them. In 99 chalcogenide cells the electronic constant was a median 6% above that of a method in VASP, and the static one 9%.", "electronic_dielectric_constant": 7.63, "static_dielectric_constant": 10.9, "mean_born_charges_e": {"Ge": 2.46, "Se": -0.43, "Te": 1.02}}, "run_times": ["r²SCAN+rVV10 relaxation, perturbation theory with a field and Allen–Feldman sums in our DFT code (100 atoms): 1,237 s on 16 vCPUs (AMD EPYC)."]}